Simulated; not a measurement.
{"formula": "Hf2ZrSb", "space_group": "Cmcm", "property": "Mössbauer parameters", "of": {"nucleus": "121Sb"}, "method": {"name": "r²SCAN", "program": "dft", "known_error": "In our tests its isomer shifts missed 16 measured ones by 0.5 mm/s on average, and its quadrupole couplings missed 83 measured ones of various elements, three of them Sb's, by 10% in the median."}, "notes": ["The parameters are for atoms at rest. Velocities are for the γ ray of 37.13 keV. The coupling is eQVzz, for the ground level's tabulated quadrupole moment Q of −543 mb (Stone, IAEA, INDC(NDS)-0833, 2021).", "The isomer shift is against InSb, from the density at the nucleus by a straight line that is fitted to the measured shifts of 16 sites. In our tests that line put InSb itself at +0.47 mm/s, and not at zero. How well it ranks similar crystals hasn't been tested.", "Spin–orbit coupling is left out, which can move the gradients at and beside Hf and Sb. In our tests it moved some heavy elements' by next to nothing, and Bi's in Bi₂Se₃ by over half."], "structure": {"cell": {"a": 4.181, "b": 20.494, "c": 4.207}, "sites": [["Hf", "4c", 0, 0.0557, 0.25], ["Hf", "4c", 0, 0.4441, 0.25], ["Zr", "4c", 0, 0.8058, 0.25], ["Sb", "4c", 0, 0.6641, 0.25]], "relaxed_in": "r²SCAN", "starting_structure": "a calculated one from the Alexandria database"}, "values": {"sites": {"Sb": {"isomer_shift_mm_per_s": 2.4, "quadrupole_coupling_mm_per_s": 1.43, "Vzz_1e21_V_per_m2": -3.25, "asymmetry": 0.02, "Vzz_axis": "along b (towards a neighbouring Zr)"}}}, "ground_state": {"method": "r²SCAN", "program": "dft", "energy_above_hull_meV_per_atom": 8, "magnetic_order": "none"}, "notes_on_the_results": {"notes": ["By Löwdin's projections, Sb's valence shell holds 1.47 s and 3.79 p electrons, of which the p orbital along the axis of Vzz holds 1.28 electrons, and the two across it 1.26 each on average. These counts move charge from anions to cations, so they compare only between sites with like neighbours, and to about 0.03 electron. In our tests an imbalance of under 0.2 electron followed the gradient poorly. In a few test crystals an s electron was worth about −19 mm/s of shift, and a p electron +1."]}, "run_times": {"this_property": ["r²SCAN single point with electric field gradients, 2 runs (8 atoms): 22 s (1,200 k-points) and 26 s (2,080 k-points) on 16 vCPUs (AMD EPYC).", "r²SCAN single point (8 atoms, 480 k-points): 43 s on 4 vCPUs (AMD EPYC).", "Together these used 16 vCPU-minutes."]}}